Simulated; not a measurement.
{"formula": "Ti3FeAl3Ge2", "space_group": "P-62m", "property": "electric field gradients and quadrupole couplings", "method": {"name": "r²SCAN", "program": "dft", "known_error": "In our tests on 74 crystals, none a known magnet or with a U, 83 quadrupole couplings lay typically 10% from the measured ones, but small ones can be far off, and in four salts with nearly degenerate d orbitals Fe's Mössbauer splittings were mostly 1.6 to 3 times too large."}, "notes": ["The gradients are for atoms at rest. Vzz is the tensor's principal value of largest size. A coupling is the size of eQVzz/h, for the isotope's tabulated quadrupole moment Q (Stone, IAEA, INDC(NDS)-0833, 2021).", "The gradients are those of the magnetic state, whose order, uneven filling of the orbitals or slight distortion can give a site a gradient or an asymmetry that the structure's symmetry forbids. Where it makes a site's atoms differ, the largest is given. An NQR line leaves out the hyperfine field of that order, which would split it.", "The remaining notes are on the crystal's structure and ground state.", "r²SCAN puts the magnetic metals Cr, Fe and Co too low in energy beside many of their compounds, so one that has been made can seem unstable, most of all where that element is among its competing phases.", "r²SCAN can give a metal moments that are too large, or that the real one lacks, and can choose the wrong order."], "caution": "Some of these results are doubtful; see the notes after them.", "structure": {"cell": {"a": 6.474, "c": 3.767}, "sites": [["Ti", "3f", 0.3875, 0, 0], ["Fe", "1a", 0, 0, 0], ["Al", "3g", 0.7603, 0, 0.5], ["Ge", "2d", "1/3", "2/3", 0.5]], "relaxed_in": "r²SCAN", "starting_structure": "a calculated one from the Alexandria database"}, "values": {"sites": {"Ti": {"Vzz_1e21_V_per_m2": -2.77, "asymmetry": 0.27, "isotope": "49Ti", "quadrupole_coupling_size_MHz": 16.5, "highest_NQR_line_MHz": 3.52}, "Fe": {"Vzz_1e21_V_per_m2": 0.35, "asymmetry": 0.0}, "Al": {"Vzz_1e21_V_per_m2": -2.28, "asymmetry": 0.11, "Vzz_axis": "along c", "isotope": "27Al", "quadrupole_coupling_size_MHz": 8.08, "highest_NQR_line_MHz": 2.42}, "Ge": {"Vzz_1e21_V_per_m2": -2.6, "asymmetry": 0.0, "isotope": "73Ge", "quadrupole_coupling_size_MHz": 12.3, "highest_NQR_line_MHz": 2.06}}}, "ground_state": {"method": "r²SCAN", "program": "dft", "energy_above_hull_meV_per_atom": 79, "magnetic_order": "antiferromagnetic"}, "notes_on_the_results": {"notes": ["By Löwdin's projections, Al's p orbital along the axis of Vzz holds 0.96 electrons, and the two across it 0.72 each on average. These counts move charge from anions to cations, so they compare only between sites with like neighbours, and to about 0.03 electron. In our tests such counts followed large changes of a gradient, but not always those of about 10%.", "At Ti, Fe and Ge, a coarser mesh of k-points may change the gradient by up to a quarter, or by 0.04 × 10²¹ V/m² where it is small."]}, "run_times": {"this_property": ["r²SCAN single point with electric field gradients, 4 runs (18 atoms, spin-polarised): from 59 s to 96 s (both of those: 448 k-points) on 16 vCPUs (AMD EPYC), summing to 5.7 min.", "r²SCAN single point, 2 runs (18 atoms, 448 k-points, spin-polarised): 47 to 95 s each on 16 vCPUs (AMD EPYC).", "Together these used 2.1 vCPU-hours."]}}